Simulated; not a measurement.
{"series": "Core levels of the products of the adsorption of the methylaluminium chlorides on bare Co(0001)", "what_changes": "the number of Cl", "about": "These values are gathered from the members' own records, and the series may have further members that aren't given here. A pair of members is compared in the methods that have both. The methods disagree on it if two put it in opposite orders, each by more than any stated margin, and it's otherwise too close to tell if one is within that margin. Signs are counted likewise. A percentage is null where the mean size is within the margin. Agreement between methods doesn't show that they're right.", "quantities": [{"quantity": "Al 2p3/2 binding energy from the Fermi level, in eV", "methods_and_checks": ["Plane-wave PAW DFT in VASP 6.6.1, as the difference of total energies with and without a core hole, corrected on a surface for the hole's periodic images. Each functional takes the same structure, which r²SCAN+rVV10 in our DFT code relaxed, mostly from a learned potential's proposal. Each element's binding energies are tied to one measured line, so the functionals' agreement on their size shows little, and it's their changes between members that test them. The runs have a frozen core, and on our test molecules r²SCAN's 2p shifts of Al, Si, P and S were on average 6 to 7% larger than all-electron PySCF's, by up to 0.6 eV, and some metals' were off by as large a share or more. A small shift whose initial- and final-state parts nearly cancel can be off by a larger one. A member with unlike atoms of an element gives the sort that its note names. Unless the quantity names an element, that atom can be of another element from one member to the next, as the one that binds comes first. Outside metals each face has its own zero, its vacuum level, so a change of binding energy between faces includes that of their potentials, and spectra wouldn't show it as it stands. Members can differ in their site and coverage, and their own records have the known errors."], "members": [{"member": "AlMe3", "note": "2p3/2 of Al in CH3Al, bonded to C, and to 3 Co of the surface; its own record has a doubt; its sort is unchecked against measurements", "r²SCAN": 72.51, "RPBE": 72.49, "PBEsol": 72.53}, {"member": "AlMe2Cl", "note": "2p3/2 of Al in CH3Al, bonded to C, and to 3 Co of the surface; its sort is unchecked against measurements", "r²SCAN": 72.47, "RPBE": 72.5, "PBEsol": 72.54}, {"member": "AlMeCl2", "note": "2p3/2 of Al in CH3Al, bonded to C, and to 3 Co of the surface; its sort is unchecked against measurements", "r²SCAN": 72.5, "RPBE": 72.5, "PBEsol": 72.53}, {"member": "AlCl3", "note": "2p3/2 of Al in AlCl, bonded to Cl, and to 3 Co of the surface; its sort is unchecked against measurements", "r²SCAN": 73.07, "RPBE": 73.01, "PBEsol": 73.02}], "agreement": {"margin": 0.1, "all methods": {"on_each_member's_sign": {"agree": 4, "disagree": 0}, "on_each_pair's_order": {"agree": 3, "disagree": 0, "too_close_to_tell": 3}}, "RPBE against r²SCAN": {"on_each_member's_sign": {"agree": 4, "disagree": 0}, "on_each_pair's_order": {"agree": 3, "disagree": 0, "too_close_to_tell": 3}, "mean_difference": -0.0125, "mean_absolute_difference_as_percent_of_the_mean_size": 0.0, "mean_absolute_difference_in_changes_between_members_as_percent_of_their_mean_size": 16.0}, "PBEsol against r²SCAN": {"on_each_member's_sign": {"agree": 4, "disagree": 0}, "on_each_pair's_order": {"agree": 3, "disagree": 0, "too_close_to_tell": 3}, "mean_difference": 0.0175, "mean_absolute_difference_as_percent_of_the_mean_size": 0.1, "mean_absolute_difference_in_changes_between_members_as_percent_of_their_mean_size": 20.4}}}, {"quantity": "shift of the named atom's line from the free molecule's, in eV", "methods_and_checks": ["Plane-wave PAW DFT in VASP 6.6.1, as the difference of total energies with and without a core hole, corrected on a surface for the hole's periodic images. Each functional takes the same structure, which r²SCAN+rVV10 in our DFT code relaxed, mostly from a learned potential's proposal. Each element's binding energies are tied to one measured line, so the functionals' agreement on their size shows little, and it's their changes between members that test them. The runs have a frozen core, and on our test molecules r²SCAN's 2p shifts of Al, Si, P and S were on average 6 to 7% larger than all-electron PySCF's, by up to 0.6 eV, and some metals' were off by as large a share or more. A small shift whose initial- and final-state parts nearly cancel can be off by a larger one. A member with unlike atoms of an element gives the sort that its note names. Unless the quantity names an element, that atom can be of another element from one member to the next, as the one that binds comes first. Outside metals each face has its own zero, its vacuum level, so a change of binding energy between faces includes that of their potentials, and spectra wouldn't show it as it stands. Members can differ in their site and coverage, and their own records have the known errors."], "members": [{"member": "AlMe3", "note": "2p3/2 of Al in CH3Al, bonded to C, and to 3 Co of the surface; counted from free AlMe3's Al bonded to 3 C; its own record has a doubt; its sort is unchecked against measurements", "r²SCAN": -1.82, "RPBE": -2.01, "PBEsol": -1.69}, {"member": "AlMe2Cl", "note": "2p3/2 of Al in CH3Al, bonded to C, and to 3 Co of the surface; counted from free AlMe2Cl's Al bonded to 2 C and Cl; its sort is unchecked against measurements", "r²SCAN": -2.97, "RPBE": -3.05, "PBEsol": -2.73}, {"member": "AlMeCl2", "note": "2p3/2 of Al in CH3Al, bonded to C, and to 3 Co of the surface; counted from free AlMeCl2's Al bonded to C and 2 Cl; its sort is unchecked against measurements", "r²SCAN": -4.03, "RPBE": -4.08, "PBEsol": -3.75}, {"member": "AlCl3", "note": "2p3/2 of Al in AlCl, bonded to Cl, and to 3 Co of the surface; counted from free AlCl3's Al bonded to 3 Cl; its sort is unchecked against measurements", "r²SCAN": -4.56, "RPBE": -4.6, "PBEsol": -4.28}], "agreement": {"margin": 0.1, "all methods": {"on_each_member's_sign": {"agree": 4, "disagree": 0}, "on_each_pair's_order": {"agree": 6, "disagree": 0}}, "RPBE against r²SCAN": {"on_each_member's_sign": {"agree": 4, "disagree": 0}, "on_each_pair's_order": {"agree": 6, "disagree": 0}, "mean_difference": -0.09, "mean_absolute_difference_as_percent_of_the_mean_size": 2.7, "mean_absolute_difference_in_changes_between_members_as_percent_of_their_mean_size": 5.2}, "PBEsol against r²SCAN": {"on_each_member's_sign": {"agree": 4, "disagree": 0}, "on_each_pair's_order": {"agree": 6, "disagree": 0}, "mean_difference": 0.232, "mean_absolute_difference_as_percent_of_the_mean_size": 7.0, "mean_absolute_difference_in_changes_between_members_as_percent_of_their_mean_size": 5.3}}}, {"quantity": "C 1s binding energy from the Fermi level, in eV", "methods_and_checks": ["Plane-wave PAW DFT in VASP 6.6.1, as the difference of total energies with and without a core hole, corrected on a surface for the hole's periodic images. Each functional takes the same structure, which r²SCAN+rVV10 in our DFT code relaxed, mostly from a learned potential's proposal. Each element's binding energies are tied to one measured line, so the functionals' agreement on their size shows little, and it's their changes between members that test them. The runs have a frozen core, and on our test molecules r²SCAN's 2p shifts of Al, Si, P and S were on average 6 to 7% larger than all-electron PySCF's, by up to 0.6 eV, and some metals' were off by as large a share or more. A small shift whose initial- and final-state parts nearly cancel can be off by a larger one. A member with unlike atoms of an element gives the sort that its note names. Unless the quantity names an element, that atom can be of another element from one member to the next, as the one that binds comes first. Outside metals each face has its own zero, its vacuum level, so a change of binding energy between faces includes that of their potentials, and spectra wouldn't show it as it stands. Members can differ in their site and coverage, and their own records have the known errors."], "members": [{"member": "AlMe3", "note": "1s of C in CH3, bonded to 3 H, and to 3 Co of the surface; its own record has a doubt; its sort is unchecked against measurements", "r²SCAN": 283.88, "RPBE": 283.96, "PBEsol": 284.01}, {"member": "AlMe2Cl", "note": "1s of C in CH3, bonded to 3 H, and to 3 Co of the surface; its sort is unchecked against measurements", "r²SCAN": 283.78, "RPBE": 283.89, "PBEsol": 283.93}, {"member": "AlMeCl2", "note": "1s of C in CH3Al, bonded to 3 H and Al; its own record has a doubt; its sort is unchecked against measurements. With a hole in every cell the work function is under 2 eV, so the species probably draws too many electrons.", "r²SCAN": 283.49, "RPBE": 283.59, "PBEsol": 283.59}], "agreement": {"margin": 0.1, "all methods": {"on_each_member's_sign": {"agree": 3, "disagree": 0}, "on_each_pair's_order": {"agree": 2, "disagree": 0, "too_close_to_tell": 1}}, "RPBE against r²SCAN": {"on_each_member's_sign": {"agree": 3, "disagree": 0}, "on_each_pair's_order": {"agree": 2, "disagree": 0, "too_close_to_tell": 1}, "mean_difference": 0.0967, "mean_absolute_difference_as_percent_of_the_mean_size": 0.0, "mean_absolute_difference_in_changes_between_members_as_percent_of_their_mean_size": 7.7}, "PBEsol against r²SCAN": {"on_each_member's_sign": {"agree": 3, "disagree": 0}, "on_each_pair's_order": {"agree": 2, "disagree": 0, "too_close_to_tell": 1}, "mean_difference": 0.127, "mean_absolute_difference_as_percent_of_the_mean_size": 0.0, "mean_absolute_difference_in_changes_between_members_as_percent_of_their_mean_size": 12.8}}}, {"quantity": "shift from the substrate's own line, of a surface atom that the species has changed, in eV", "methods_and_checks": ["Plane-wave PAW DFT in VASP 6.6.1, as the difference of total energies with and without a core hole, corrected on a surface for the hole's periodic images. Each functional takes the same structure, which r²SCAN+rVV10 in our DFT code relaxed, mostly from a learned potential's proposal. Each element's binding energies are tied to one measured line, so the functionals' agreement on their size shows little, and it's their changes between members that test them. The runs have a frozen core, and on our test molecules r²SCAN's 2p shifts of Al, Si, P and S were on average 6 to 7% larger than all-electron PySCF's, by up to 0.6 eV, and some metals' were off by as large a share or more. A small shift whose initial- and final-state parts nearly cancel can be off by a larger one. A member with unlike atoms of an element gives the sort that its note names. Unless the quantity names an element, that atom can be of another element from one member to the next, as the one that binds comes first. Outside metals each face has its own zero, its vacuum level, so a change of binding energy between faces includes that of their potentials, and spectra wouldn't show it as it stands. Members can differ in their site and coverage, and their own records have the known errors."], "members": [{"member": "AlMe3", "note": "2p3/2 of surface Co bonded to 9 Co, and to C of the species; its own record has a doubt; its sort is unchecked against measurements", "r²SCAN": -0.05, "RPBE": -0.1, "PBEsol": -0.1}, {"member": "AlMe2Cl", "note": "2p3/2 of surface Co bonded to 9 Co, and to C of the species; its own record has a doubt; its sort is unchecked against measurements", "r²SCAN": -0.04, "RPBE": -0.12, "PBEsol": -0.13}, {"member": "AlMeCl2", "note": "2p3/2 of surface Co bonded to 9 Co, and to Cl of the species; its own record has a doubt; its sort is unchecked against measurements", "r²SCAN": -0.12, "RPBE": -0.21, "PBEsol": -0.22}, {"member": "AlCl3", "note": "2p3/2 of surface Co bonded to 9 Co, and to Cl of the species; its own record has a doubt; its sort is unchecked against measurements", "r²SCAN": -0.09, "RPBE": -0.17, "PBEsol": -0.18}], "agreement": {"margin": 0.1, "all methods": {"on_each_member's_sign": {"agree": 1, "disagree": 0, "too_close_to_tell": 3}, "on_each_pair's_order": {"agree": 0, "disagree": 0, "too_close_to_tell": 6}}, "RPBE against r²SCAN": {"on_each_member's_sign": {"agree": 1, "disagree": 0, "too_close_to_tell": 3}, "on_each_pair's_order": {"agree": 0, "disagree": 0, "too_close_to_tell": 6}, "mean_difference": -0.075, "mean_absolute_difference_as_percent_of_the_mean_size": null, "mean_absolute_difference_in_changes_between_members_as_percent_of_their_mean_size": null}, "PBEsol against r²SCAN": {"on_each_member's_sign": {"agree": 1, "disagree": 0, "too_close_to_tell": 3}, "on_each_pair's_order": {"agree": 0, "disagree": 0, "too_close_to_tell": 6}, "mean_difference": -0.0825, "mean_absolute_difference_as_percent_of_the_mean_size": null, "mean_absolute_difference_in_changes_between_members_as_percent_of_their_mean_size": null}}}, {"quantity": "Cl 2p3/2 binding energy from the Fermi level, in eV", "methods_and_checks": ["Plane-wave PAW DFT in VASP 6.6.1, as the difference of total energies with and without a core hole, corrected on a surface for the hole's periodic images. Each functional takes the same structure, which r²SCAN+rVV10 in our DFT code relaxed, mostly from a learned potential's proposal. Each element's binding energies are tied to one measured line, so the functionals' agreement on their size shows little, and it's their changes between members that test them. The runs have a frozen core, and on our test molecules r²SCAN's 2p shifts of Al, Si, P and S were on average 6 to 7% larger than all-electron PySCF's, by up to 0.6 eV, and some metals' were off by as large a share or more. A small shift whose initial- and final-state parts nearly cancel can be off by a larger one. A member with unlike atoms of an element gives the sort that its note names. Unless the quantity names an element, that atom can be of another element from one member to the next, as the one that binds comes first. Outside metals each face has its own zero, its vacuum level, so a change of binding energy between faces includes that of their potentials, and spectra wouldn't show it as it stands. Members can differ in their site and coverage, and their own records have the known errors."], "members": [{"member": "AlMe2Cl", "note": "2p3/2 of Cl, bonded to 3 Co of the surface; its sort is unchecked against measurements", "r²SCAN": 198.72, "RPBE": 198.74, "PBEsol": 198.77}, {"member": "AlMeCl2", "note": "2p3/2 of Cl, bonded to 3 Co of the surface; its sort is unchecked against measurements", "r²SCAN": 198.71, "RPBE": 198.76, "PBEsol": 198.77}, {"member": "AlCl3", "note": "2p3/2 of Cl, bonded to 3 Co of the surface; its sort is unchecked against measurements", "r²SCAN": 198.66, "RPBE": 198.67, "PBEsol": 198.7}], "agreement": {"margin": 0.1, "all methods": {"on_each_member's_sign": {"agree": 3, "disagree": 0}, "on_each_pair's_order": {"agree": 0, "disagree": 0, "too_close_to_tell": 3}}, "RPBE against r²SCAN": {"on_each_member's_sign": {"agree": 3, "disagree": 0}, "on_each_pair's_order": {"agree": 0, "disagree": 0, "too_close_to_tell": 3}, "mean_difference": 0.0267, "mean_absolute_difference_as_percent_of_the_mean_size": 0.0, "mean_absolute_difference_in_changes_between_members_as_percent_of_their_mean_size": null}, "PBEsol against r²SCAN": {"on_each_member's_sign": {"agree": 3, "disagree": 0}, "on_each_pair's_order": {"agree": 0, "disagree": 0, "too_close_to_tell": 3}, "mean_difference": 0.05, "mean_absolute_difference_as_percent_of_the_mean_size": 0.0, "mean_absolute_difference_in_changes_between_members_as_percent_of_their_mean_size": null}}}]}